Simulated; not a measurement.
{"formula": "In7Ga2Bi2", "space_group": "C2/m", "property": "plasma frequency and Fermi velocity", "method": {"name": "r²SCAN", "program": "The DFT code and BoltzTraP2 26.3.1", "known_error": "In our tests on 28 metals, its plasma frequencies missed the measured ones by 13% in the median and were mostly too high, most of all in the magnets Fe and FeSn, at 1.7 and 2.6 times the measured."}, "notes": ["BoltzTraP2 interpolated the bands from 12617 irreducible k-points. The sums over the Fermi surface are at 300 K, without spin–orbit coupling. The plasma frequency is Drude's, unscreened. All electrons are taken to have one mean free path λ, which isn't calculated. Correlations that make electrons heavier are left out."], "structure": {"cell": {"a": 7.032, "b": 8.962, "c": 9.298, "beta": 97.28}, "sites": [["In", "2a", 0, 0, 0], ["In", "4i", 0.2339, 0, 0.7303], ["In", "8j", 0.1103, 0.3188, 0.8592], ["Ga", "4i", 0.1887, 0, 0.3594], ["Bi", "4h", 0, 0.2692, 0.5]], "relaxed_in": "r²SCAN", "starting_structure": "a calculated one from the Alexandria database"}, "values": {"plasma_frequency_eV": 6.27, "rms_fermi_velocity_1e5_m_per_s": 9.59, "resistivity_times_mean_free_path_1e-16_ohm_m2": 12.7, "lowest_plasma_frequency_eV": 5.59, "highest_plasma_frequency_eV": 6.86, "resistivity_times_mean_free_path_along_best_axis_1e-16_ohm_m2": 11.1, "resistivity_times_mean_free_path_along_worst_axis_1e-16_ohm_m2": 15.5}, "ground_state": {"method": "r²SCAN", "program": "dft", "energy_above_hull_meV_per_atom": 113, "magnetic_order": "none"}, "notes_on_the_results": {"notes": ["The plasma frequency is 6.86 eV along b, 6.31 at 11° from [101] and 5.59 at 5° from [10−1], with a root mean square of 6.27. On their own k-mesh, these sums have 0.43 states per eV and atom at the Fermi level.", "The resistivity times λ is 11.1 × 10⁻¹⁶ Ω m² along b, 12.4 at 7° from [101] and 15.5 at 9° from [10−1], with a harmonic mean of 12.7."]}, "run_times": {"this_property": ["r²SCAN single point with band energies, 19 runs (11 atoms, 180 k-points): from 13 s (bands at 77 k-points) to 1.8 min (bands at 1,802 k-points) on 16 vCPUs (AMD EPYC), summing to 18 min.", "BoltzTraP2, band interpolation and Boltzmann transport, 4 runs (11 atoms): from 6 s (8 bands, 77 irreducible k-points) to 19 s (9 bands, 1,628 irreducible k-points) on 4 vCPUs (AMD EPYC), summing to 48 s.", "BoltzTraP2, band interpolation and Boltzmann transport, 2 runs (11 atoms, 9 bands): 68 s (4,481 irreducible k-points) and 7.4 min (12,617 irreducible k-points) on 32 vCPUs.", "Together these used 9.5 vCPU-hours."]}}